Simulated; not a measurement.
{"subject": "A step of wet etching: the Si–N bond of Si(CH₃)₂(NH₂)–NHSiH₃, attacked in water by OH⁻ with N(CH₃)₄⁺, with 3 further water molecules", "context": "The cluster is a free molecule that stands for one site of SiCN, with no lattice to hold it. The etchant is met in concentrated TMAH. Clusters and etchants are crossed systematically, so this needn't be a workable etch, and one step's rate isn't a film's etch rate.", "cluster_smiles": "C[Si:1](C)(N)[NH:2][SiH3]", "etchant_smiles": "[OH-:3].C[N+](C)(C)C", "numbered_atoms": "1 is the centre, 2 leaves it, and 3 or an atom like it attacks. Protons on N, O, S and halogens are free to move, so the names are of the starting forms.", "total_charge": 0, "method": {"search": "A learned potential (OrbMol-v2), with a correction for the solvent that we fitted to DFT, searched at random for the complexes, intermediates and saddles, with protons passing directly or by way of the other molecules. It kept only paths on which the named etchant breaks the named bond, though a water may bind the centre too, and which leave the cluster's other bonds whole. So an attack by another of the molecules, on another bond or on a capping group may be faster. Most of that search ran on a quicker network that we taught to copy the potential, which then refined the lowest. All structures are closed shells, so no path by way of radicals, or of the solid's own electrons and holes, was searched.", "structures_and_vibrations": "B3LYP-D4 in PySCF, in a C-PCM continuum of water with SMD's radii (but at least 2 Å for metals), then converged the lowest candidates, followed each saddle downhill to both its ends by relaxations in short steps, and gave the vibrations, by differences of its forces. Its basis is def2-SVP on H to F, and def2-TZVP on heavier atoms without the main groups' f functions, with diffuse functions on N, chalcogens and halogens. Every structure, vibration and energy here is from DFT or beyond. ", "energies": "Final energies are single points by PySCF, in the def2-TZVPD basis with density fitting, in SMD's continuum of water at 25 °C, with SMD18's radii for Br and I and at least 2 Å for each metal. Elements past Kr have def2's scalar-relativistic core potentials, and there is no other relativity, no spin–orbit coupling and no counterpoise correction. The second continuum is C-PCM, with 1.2 times the van der Waals radii (1.32 Å for H, and at least 2.4 Å for metals) and no surface tensions. The values in a vacuum are on the same structures. There most ions with two or more negative charges don't bind their last electrons, which only the basis holds in. CCSD(T) is a composite estimate of its basis limit in a vacuum, with ωB97M-V's solvation energy added: Hartree–Fock in quadruple zeta, MP2's correlation extrapolated from triple and quadruple zeta (both by PySCF), and Psi4's DLPNO-CCSD(T) less its local MP2 in triple zeta, with its normal cut-offs, but for a tight one on pairs and looser ones on triples. The bases are jun-cc-pV(n+d)Z for H, B to F and Al to Cl, cc-pwCVnZ for the d block, and aug-cc-pwCVnZ less its highest diffuse shell for the heavier p block, with core potentials from Cu on. The d block's outer cores and the heavier p block's d shells are correlated, and other cores are frozen. On 14 small reactions of ours, the local approximation was 0.014 eV (0.6% of their mean size) from canonical CCSD(T) on average, and at most 0.04 eV (3%), and bound every complex a little too weakly.", "charges_and_bond_orders": "Charges, Wiberg's bond orders (both in intrinsic atomic orbitals) and frontier levels are ωB97M-V's in SMD. Atoms are numbered by their lines in that point's own structure, and angles are in degrees.", "free_energies": "A free energy adds to each method's energy the zero-point and thermal terms of a rigid rotor and harmonic oscillator, with Grimme's free-rotor entropy for soft modes, at 1 mol/L. Each state is the lowest arrangement that was found for it, with no symmetry number or entropy of conformers, so values are for one bond. Changes of conformer and of hydrogen bonds, the moves of protons away from an intermediate's centre or within the reactants' and products' complexes, and a metal's uptake of water are all taken to be fast.", "barriers_and_rates": "The barrier is the largest rise in free energy along the path, from the separate reactants, their complex, or any intermediate that is reached before that rise's top. B3LYP-D4, with estimated thermal terms, judges which minima off the path are so reached. But where such a minimum seemed deep enough to raise the barrier, and its way in lay within about 30 kJ/mol of that top, ωB97M-V at 25 °C settles it for all methods. Every method's barrier is along the path that is lowest by ωB97M-V, which needn't be its own lowest. Rates are Eyring's, with no tunnelling or recrossing. The continuum is that of pure water at 25 °C at every temperature, which is a rough stand-in for a hot or concentrated bath, and its own entropy is counted in the energy. Bringing molecules together costs a gas's entropy here, so a barrier from the separate reactants probably grows too fast with temperature, by roughly 15 kJ/mol in 100 K, and these rates give no reliable activation energy."}, "known_errors": "These calculations missed their check against measurements, in every method. On 31 measured rates of molecules in water, ωB97M-V's barriers are 13 kJ/mol (17%) off on average, which is over a hundredfold in rate. It orders 49 of 53 clearly different pairs of molecules' rates rightly, but its differences are about as far off as the measured ones are large. Against 19 etch rates of Si, Ge and their compounds, each taken as one site's barrier, it's 27 kJ/mol (30%) off, and orders only 16 of 21 clear pairs rightly, so it doesn't predict selectivities. Its 22 activation energies are 30 kJ/mol (51%) too low on average. No molecule tested an oxidation, fluoride's attack on Si, or any bond of Si or Ge but Si–O, and nothing tested HfO₂, ZrO₂, a low-k film or any III–V compound but AlN. For Si–N bonds, ωB97M-V's barriers are 38 kJ/mol (40%) too low on average against six etch rates of silicon nitride, and they wrongly make it faster than silica in dilute HF. Water's own path also runs in such a bath, so a barrier above water's doesn't mean that this etchant slows the step. In our own tests, three new searches in place of the one, with an earlier and less thorough way of following them up, moved 102 barriers by 4 kJ/mol (6%) on average, 13 of them by over 10, and by at most 26. Converging and vibrating the structures again in a triple-zeta basis on every atom moved 21 smaller cases' barriers by 1.2 kJ/mol (1.4%) on average, and by at most 4. The forces leave out the grid's response. Adding it, on a finer grid, moved 34 structures' free energies by 0.3 kJ/mol on average (0.4% of a typical barrier), and by at most 3.", "separate_reactants": {"about": "The zero of every level is the cluster alone at 1 mol/L, and the etchant together with its waters at 1 mol/L, each in the continuum. That leaves out the coming together of C₄H₁₂N⁺ and OH⁻ from a dilute bath, whose free energy is +6 kJ/mol by ωB97M-V at 1 mol/L, from three waters round each.", "cluster": {"centre": "Si2", "centre's_charge": 1.62, "centre's_neighbours": [{"atoms": "Si2–N5", "group": "NH(Si), which leaves", "length_ang": 1.748, "bond_order": 0.73, "charge": -1.2, "hydrogen_bonds_accepted": 0}, {"atoms": "Si2–C1", "group": "CH₃", "length_ang": 1.865, "bond_order": 0.81, "charge": -0.91, "angle_from_the_leaving_atom": 110}, {"atoms": "Si2–C3", "group": "CH₃", "length_ang": 1.864, "bond_order": 0.81, "charge": -0.91, "angle_from_the_leaving_atom": 109}, {"atoms": "Si2–N4", "group": "NH₂", "length_ang": 1.728, "bond_order": 0.83, "charge": -1.04, "hydrogen_bonds_accepted": 0, "angle_from_the_leaving_atom": 109}], "highest_filled_eV": -9.219, "lowest_empty_eV": 0.959, "imaginary_modes_counted_as_real_per_cm": ["16i"]}, "etchant_with_its_waters": {"molecules": "C₄H₁₂N⁺ + OH⁻ + 3 H₂O", "highest_filled_eV": -9.823}}, "mechanism": "associative: the centre takes a new group, and the bond breaks afterwards", "lowest_path_found": [{"point": "the reactants' complex", "molecules": "Si₂C₂H₁₂N₂ + C₄H₁₂N⁺ + OH⁻ + 3 H₂O", "free_energy_at_25_C_kJ_per_mol": {"ωB97M-V": 20.7, "PBE0-D3(BJ)": 18.7, "r²SCAN-D4": 19.6, "LC-ωPBE-D3(BJ)": 19.4, "ωB97M-V in C-PCM": 33.7}, "energy_without_thermal_terms_by_ωB97M-V_kJ_per_mol": -49.8, "centre": "Si2", "centre's_charge": 1.6, "centre's_neighbours": [{"atoms": "Si2–N5", "group": "NH(Si), which leaves", "length_ang": 1.735, "bond_order": 0.79, "charge": -1.17, "hydrogen_bonds_accepted": 0}, {"atoms": "Si2–C1", "group": "CH₃", "length_ang": 1.868, "bond_order": 0.82, "charge": -0.91, "angle_from_the_leaving_atom": 107}, {"atoms": "Si2–C3", "group": "CH₃", "length_ang": 1.865, "bond_order": 0.82, "charge": -0.91, "angle_from_the_leaving_atom": 112}, {"atoms": "Si2–N4", "group": "NH₂", "length_ang": 1.747, "bond_order": 0.79, "charge": -1.0, "hydrogen_bonds_accepted": 1, "angle_from_the_leaving_atom": 107}]}, {"point": "saddle 1", "what": "Between the two ends of its descents, Si2–O7 forms.", "unstable_mode_per_cm": "130i", "that_mode_mostly_changes": ["Si2–O7"], "free_energy_at_25_C_kJ_per_mol": {"ωB97M-V": 63.9, "PBE0-D3(BJ)": 68.6, "r²SCAN-D4": 65.8, "LC-ωPBE-D3(BJ)": 69.4, "ωB97M-V in C-PCM": 63.2}, "energy_without_thermal_terms_by_ωB97M-V_kJ_per_mol": -11.5, "centre": "Si2", "centre's_charge": 1.55, "centre's_neighbours": [{"atoms": "Si2–N5", "group": "NH(Si), which leaves", "length_ang": 1.755, "bond_order": 0.76, "charge": -1.16, "hydrogen_bonds_accepted": 0}, {"atoms": "Si2–C1", "group": "CH₃", "length_ang": 1.889, "bond_order": 0.79, "charge": -0.89, "angle_from_the_leaving_atom": 118}, {"atoms": "Si2–C3", "group": "CH₃", "length_ang": 1.921, "bond_order": 0.73, "charge": -0.91, "angle_from_the_leaving_atom": 98}, {"atoms": "Si2–N4", "group": "NH₂", "length_ang": 1.774, "bond_order": 0.74, "charge": -0.98, "hydrogen_bonds_accepted": 1, "angle_from_the_leaving_atom": 118}, {"atoms": "Si2–O7", "group": "OH", "length_ang": 2.262, "bond_order": 0.24, "charge": -0.9, "hydrogen_bonds_accepted": 2, "angle_from_the_leaving_atom": 80}]}, {"point": "intermediate 1", "what": "an adduct", "molecules": "Si₂C₂H₁₃N₂O⁻ + C₄H₁₂N⁺ + 3 H₂O", "free_energy_at_25_C_kJ_per_mol": {"ωB97M-V": 59.3, "PBE0-D3(BJ)": 64.8, "r²SCAN-D4": 61.9, "LC-ωPBE-D3(BJ)": 65.4, "ωB97M-V in C-PCM": 57.1}, "energy_without_thermal_terms_by_ωB97M-V_kJ_per_mol": -19.4, "centre": "Si2", "centre's_charge": 1.55, "centre's_neighbours": [{"atoms": "Si2–N5", "group": "NH(Si), which leaves", "length_ang": 1.772, "bond_order": 0.73, "charge": -1.16, "hydrogen_bonds_accepted": 0}, {"atoms": "Si2–C1", "group": "CH₃", "length_ang": 1.904, "bond_order": 0.77, "charge": -0.89, "angle_from_the_leaving_atom": 119}, {"atoms": "Si2–C3", "group": "CH₃", "length_ang": 1.95, "bond_order": 0.69, "charge": -0.91, "angle_from_the_leaving_atom": 95}, {"atoms": "Si2–N4", "group": "NH₂", "length_ang": 1.79, "bond_order": 0.72, "charge": -0.97, "hydrogen_bonds_accepted": 1, "angle_from_the_leaving_atom": 120}, {"atoms": "Si2–O7", "group": "OH", "length_ang": 2.006, "bond_order": 0.36, "charge": -0.87, "hydrogen_bonds_accepted": 2, "angle_from_the_leaving_atom": 83}]}, {"point": "saddle 2", "what": "Between the two ends of its descents, Si2–N5 breaks and H43 moves from O7 to N5.", "unstable_mode_per_cm": "1072i", "that_mode_mostly_changes": ["N5–H43", "O7–H43"], "free_energy_at_25_C_kJ_per_mol": {"ωB97M-V": 79.5, "PBE0-D3(BJ)": 78.2, "r²SCAN-D4": 74.0, "LC-ωPBE-D3(BJ)": 84.2, "ωB97M-V in C-PCM": 85.5}, "energy_without_thermal_terms_by_ωB97M-V_kJ_per_mol": 8.8, "centre": "Si2", "centre's_charge": 1.59, "centre's_neighbours": [{"atoms": "Si2–N5", "group": "NH(Si), which leaves", "length_ang": 2.131, "bond_order": 0.37, "charge": -1.07, "hydrogen_bonds_accepted": 1}, {"atoms": "Si2–C1", "group": "CH₃", "length_ang": 1.895, "bond_order": 0.78, "charge": -0.9, "angle_from_the_leaving_atom": 88}, {"atoms": "Si2–C3", "group": "CH₃", "length_ang": 1.892, "bond_order": 0.79, "charge": -0.88, "angle_from_the_leaving_atom": 87}, {"atoms": "Si2–N4", "group": "NH₂", "length_ang": 1.775, "bond_order": 0.74, "charge": -0.98, "hydrogen_bonds_accepted": 1, "angle_from_the_leaving_atom": 85}, {"atoms": "Si2–O13", "group": "OH", "length_ang": 1.8, "bond_order": 0.55, "charge": -0.98, "hydrogen_bonds_accepted": 0, "angle_from_the_leaving_atom": 176}], "other_changing_bonds": [{"atoms": "N5–H43", "length_ang": 1.318, "bond_order": 0.42}, {"atoms": "O7–H43", "length_ang": 1.206, "bond_order": 0.45}], "other_imaginary_modes_counted_as_real_per_cm": ["11i"]}, {"point": "the products' complex", "molecules": "SiC₂H₈NO⁻ + C₄H₁₂N⁺ + SiH₅N + 3 H₂O", "free_energy_at_25_C_kJ_per_mol": {"ωB97M-V": -24.6, "PBE0-D3(BJ)": -24.1, "r²SCAN-D4": -28.7, "LC-ωPBE-D3(BJ)": -20.2, "ωB97M-V in C-PCM": -22.2}, "energy_without_thermal_terms_by_ωB97M-V_kJ_per_mol": -93.1, "centre": "Si2", "centre's_charge": 1.63, "centre's_neighbours": [{"atoms": "Si2–N5", "group": "NH₂(Si), which leaves", "length_ang": 3.849, "bond_order": 0, "charge": -1.02, "hydrogen_bonds_accepted": 1}, {"atoms": "Si2–C1", "group": "CH₃", "length_ang": 1.881, "bond_order": 0.77, "charge": -0.92}, {"atoms": "Si2–C3", "group": "CH₃", "length_ang": 1.875, "bond_order": 0.78, "charge": -0.92}, {"atoms": "Si2–N4", "group": "NH₂", "length_ang": 1.771, "bond_order": 0.72, "charge": -1.01, "hydrogen_bonds_accepted": 1}, {"atoms": "Si2–O14", "group": "O", "length_ang": 1.613, "bond_order": 0.93, "charge": -1.05, "hydrogen_bonds_accepted": 3}]}], "barrier": {"at_25_C_kJ_per_mol": {"ωB97M-V": 79.5, "PBE0-D3(BJ)": 78.2, "r²SCAN-D4": 74.0, "LC-ωPBE-D3(BJ)": 84.2, "ωB97M-V in C-PCM": 85.5}, "range_over_the_methods_kJ_per_mol": 11.5, "that_range_as_percent_of_ωB97M-V's_barrier": 14, "by_ωB97M-V_it_runs": "from the separate reactants to saddle 2", "its_parts_by_ωB97M-V_kJ_per_mol": {"energy_in_a_vacuum": -36.5, "the_continuum": 45.3, "zero_point_energy": 9.7, "thermal_enthalpy": -4.7, "minus_T_times_entropy": 65.7}, "the_same_rise_by_the_structures'_B3LYP-D4_kJ_per_mol": 97.3}, "rates": [{"celsius": 25, "barrier_by_ωB97M-V_kJ_per_mol": 79.5, "log10_of_the_rate_per_second_with_1_mol_per_L_of_etchant_with_its_parts_together": {"ωB97M-V": -1.1, "PBE0-D3(BJ)": -0.9, "r²SCAN-D4": -0.2, "LC-ωPBE-D3(BJ)": -2.0, "ωB97M-V in C-PCM": -2.2}}, {"celsius": 80, "barrier_by_ωB97M-V_kJ_per_mol": 91.5, "log10_of_the_rate_per_second_with_1_mol_per_L_of_etchant_with_its_parts_together": {"ωB97M-V": -0.7, "PBE0-D3(BJ)": -0.5, "r²SCAN-D4": 0.2, "LC-ωPBE-D3(BJ)": -1.4, "ωB97M-V in C-PCM": -1.6}}], "net_reaction": {"about": "That bond's reaction with the neutral reagent, between separate molecules in the continuum with no explicit water, each at 1 mol/L but for water, which is pure. Against eight measured equilibria, ωB97M-V's net reactions are 28 kJ/mol (109%) too favourable for the four in which HF replaces a borate's OH, and 6 (47%) off on average for the rest.", "smiles": "C[Si](C)(N)N[SiH3] + O >> C[Si](C)(N)O + N[SiH3]", "free_energy_at_25_C_kJ_per_mol": {"ωB97M-V": -42.0, "PBE0-D3(BJ)": -37.7, "r²SCAN-D4": -43.4, "LC-ωPBE-D3(BJ)": -37.1, "CCSD(T)": -40.1, "ωB97M-V in C-PCM": -45.1}, "energy_without_thermal_terms_by_ωB97M-V_kJ_per_mol": -28.7}, "other_saddles_or_held_points": {"about": "These are the structures' own B3LYP-D4 energies, with no thermal terms, above the reactants' complex. None is on the paths above.", "list": [{"between": ["intermediate 1", "an adduct"], "is_a_saddle": true, "energy_kJ_per_mol": 70.3, "changing_bonds_ang": ["N–H 1.37", "O–H 1.16"]}, {"between": ["the products' complex", "an adduct"], "is_a_saddle": true, "energy_kJ_per_mol": 97.4, "changing_bonds_ang": ["Si–N 2.09", "N–H 1.12", "N–H 1.28", "O–H 1.24", "O–H 1.49"]}]}, "starts_in_the_search": 8137, "series": ["Si–NHSiH₃, with NH₂ or CH₃ on the centre, in which what changes is the number of CH₃ groups on the centre", "Si(CH₃)₂(NH₂)–NHSiH₃ with each etchant"], "structures_ang": {"the separate cluster": ["C 0.897 -0.432 -1.919", "Si -0.226 0.006 -0.495", "C -1.504 1.267 -0.995", "N -1.025 -1.435 0.025", "N 0.718 0.642 0.831", "Si 0.964 -0.075 2.375", "H 0.323 -0.764 -2.800", "H 1.501 0.442 -2.215", "H 1.592 -1.239 -1.634", "H -2.058 0.946 -1.892", "H -2.231 1.432 -0.182", "H -1.025 2.236 -1.218", "H -0.502 -2.303 0.130", "H -1.777 -1.390 0.711", "H 1.195 1.532 0.678", "H 1.566 -1.434 2.292", "H 1.887 0.795 3.150", "H -0.295 -0.225 3.157"], "the reactants' complex": ["C -0.250 3.277 -0.851", "Si -0.929 2.071 0.403", "C -2.467 2.746 1.213", "N 0.176 1.720 1.710", "N -1.226 0.581 -0.433", "Si -1.448 0.312 -2.119", "O -4.512 -0.217 0.012", "C 4.016 -1.647 -0.148", "N 2.626 -1.191 -0.474", "C 2.649 0.261 -0.846", "C 1.739 -1.386 0.720", "C 2.095 -1.993 -1.623", "O -0.923 -0.588 3.040", "O -2.666 -1.594 1.269", "O -1.275 -3.304 -0.142", "H -0.963 3.459 -1.673", "H 0.692 2.912 -1.290", "H -0.046 4.247 -0.367", "H -3.230 2.982 0.453", "H -2.897 2.009 1.910", "H -2.253 3.669 1.778", "H 1.116 1.421 1.451", "H 0.256 2.440 2.429", "H -1.604 -0.168 0.155", "H -0.244 0.727 -2.887", "H -2.597 1.059 -2.707", "H -1.681 -1.135 -2.344", "H -4.153 0.678 -0.074", "H 3.979 -2.709 0.123", "H 4.647 -1.500 -1.033", "H 4.390 -1.050 0.692", "H 1.627 0.575 -1.080", "H 3.035 0.832 0.006", "H 3.299 0.387 -1.719", "H 0.736 -1.030 0.465", "H 1.719 -2.453 0.969", "H 2.147 -0.804 1.554", "H 2.746 -1.835 -2.491", "H 1.077 -1.654 -1.844", "H 2.088 -3.051 -1.336", "H -1.574 -0.954 2.369", "H -0.532 0.207 2.602", "H -3.195 -2.161 1.848", "H -3.787 -0.738 0.497", "H -0.593 -2.783 -0.588", "H -1.810 -2.625 0.396"], "saddle 1": ["C 0.085 2.188 -1.010", "Si -1.224 1.493 0.161", "C -2.546 0.868 -1.085", "N -2.287 2.644 0.994", "N -0.881 -0.039 0.945", "Si -1.804 -1.483 1.002", "O 0.224 2.170 1.761", "C 2.922 -0.765 -1.590", "N 1.960 -1.910 -1.691", "C 0.639 -1.411 -2.195", "C 2.502 -2.936 -2.639", "C 1.778 -2.525 -0.336", "O -0.876 1.629 4.097", "O 2.454 0.845 1.791", "O -3.558 1.324 3.045", "H 0.219 3.270 -0.844", "H -0.191 2.040 -2.067", "H 1.063 1.712 -0.845", "H -3.436 0.427 -0.601", "H -2.905 1.707 -1.707", "H -2.132 0.112 -1.773", "H -1.840 3.397 1.513", "H -3.025 3.036 0.409", "H -0.144 0.000 1.645", "H -1.113 -2.436 1.910", "H -1.960 -2.143 -0.320", "H -3.189 -1.295 1.530", "H 0.431 3.107 1.638", "H 3.045 -0.325 -2.587", "H 3.880 -1.148 -1.220", "H 2.512 -0.026 -0.893", "H -0.042 -2.265 -2.287", "H 0.795 -0.936 -3.170", "H 0.243 -0.690 -1.473", "H 1.790 -3.768 -2.695", "H 2.622 -2.470 -3.624", "H 3.469 -3.285 -2.259", "H 1.396 -1.756 0.344", "H 1.061 -3.350 -0.422", "H 2.749 -2.895 0.012", "H -1.811 1.460 3.867", "H -0.451 1.862 3.210", "H 2.818 0.981 2.677", "H 1.588 1.388 1.779", "H -3.129 1.784 2.255", "H -3.702 0.413 2.747"], "intermediate 1": ["C 0.093 2.185 -1.037", "Si -1.146 1.520 0.246", "C -2.493 0.872 -1.007", "N -2.293 2.663 1.008", "N -0.854 -0.066 0.981", "Si -1.808 -1.487 0.985", "O 0.143 2.134 1.654", "C 2.934 -0.774 -1.569", "N 1.958 -1.906 -1.687", "C 0.648 -1.386 -2.197", "C 2.495 -2.931 -2.639", "C 1.757 -2.530 -0.339", "O -0.870 1.626 4.084", "O 2.461 0.882 1.781", "O -3.542 1.321 3.048", "H 0.240 3.271 -0.900", "H -0.232 2.020 -2.077", "H 1.080 1.714 -0.912", "H -3.387 0.433 -0.527", "H -2.852 1.708 -1.635", "H -2.084 0.113 -1.696", "H -1.908 3.456 1.521", "H -3.041 2.998 0.401", "H -0.126 -0.081 1.692", "H -1.158 -2.476 1.889", "H -1.953 -2.130 -0.347", "H -3.200 -1.288 1.493", "H 0.348 3.073 1.544", "H 3.071 -0.328 -2.561", "H 3.884 -1.173 -1.193", "H 2.527 -0.036 -0.870", "H -0.043 -2.231 -2.301", "H 0.818 -0.906 -3.167", "H 0.255 -0.666 -1.472", "H 1.773 -3.753 -2.707", "H 2.630 -2.458 -3.619", "H 3.454 -3.296 -2.254", "H 1.376 -1.761 0.343", "H 1.033 -3.347 -0.437", "H 2.721 -2.913 0.015", "H -1.811 1.457 3.876", "H -0.473 1.834 3.188", "H 2.789 1.062 2.673", "H 1.582 1.373 1.728", "H -3.117 1.794 2.260", "H -3.679 0.412 2.741"], "saddle 2": ["C 0.173 -3.627 -2.056", "Si -0.828 -2.027 -1.888", "C -2.139 -1.809 -0.541", "N -0.305 -0.599 -2.805", "N 0.600 -1.378 -0.445", "Si 1.118 -2.408 0.847", "O 2.656 -0.424 -1.551", "C 0.033 2.193 3.860", "N -0.112 2.096 2.371", "C -1.144 1.061 2.037", "C 1.202 1.706 1.765", "C -0.542 3.423 1.821", "O -2.084 -2.459 -3.102", "O 1.887 2.159 -1.857", "O -0.961 1.815 -1.697", "H 1.255 -3.427 -2.098", "H -0.002 -4.285 -1.186", "H -0.106 -4.201 -2.953", "H -2.166 -0.757 -0.212", "H -1.902 -2.412 0.349", "H -3.149 -2.084 -0.881", "H -0.599 -0.590 -3.781", "H 0.687 -0.371 -2.758", "H 0.194 -0.524 -0.053", "H 1.603 -1.621 2.016", "H 0.060 -3.321 1.364", "H 2.242 -3.264 0.388", "H 2.868 -0.936 -2.345", "H 0.793 2.951 4.087", "H 0.343 1.214 4.243", "H -0.935 2.482 4.286", "H -1.247 1.012 0.948", "H -2.095 1.354 2.498", "H -0.810 0.095 2.432", "H 1.079 1.632 0.679", "H 1.502 0.737 2.180", "H 1.942 2.476 2.014", "H -0.640 3.332 0.733", "H -1.505 3.691 2.271", "H 0.221 4.168 2.076", "H 2.180 1.210 -1.785", "H -1.706 -2.718 -3.955", "H 1.683 -0.925 -1.044", "H 0.910 2.118 -1.785", "H -0.821 0.908 -2.121", "H -1.432 2.334 -2.365"], "the products' complex": ["C 2.338 -1.126 -2.248", "Si 2.154 -0.376 -0.534", "C 1.691 -1.742 0.664", "N 3.719 0.209 0.054", "N 0.352 1.704 2.158", "Si -0.621 0.853 3.301", "O 2.160 3.263 -0.245", "C -1.819 -1.329 -1.735", "N -2.693 -0.865 -0.608", "C -2.302 -1.579 0.650", "C -4.125 -1.164 -0.928", "C -2.521 0.613 -0.417", "O 3.214 1.578 2.472", "O 1.116 0.859 -0.550", "O -0.016 1.606 -2.779", "H 2.696 -0.375 -2.973", "H 3.060 -1.962 -2.244", "H 1.374 -1.515 -2.616", "H 2.501 -2.489 0.741", "H 0.783 -2.269 0.331", "H 1.500 -1.343 1.673", "H 4.418 -0.519 0.216", "H 4.158 0.925 -0.528", "H 0.184 2.708 2.074", "H -0.443 1.483 4.635", "H -0.159 -0.555 3.350", "H -2.084 0.837 3.016", "H 2.647 3.199 0.591", "H -2.118 -0.800 -2.647", "H -1.954 -2.410 -1.856", "H -0.779 -1.096 -1.486", "H -2.432 -2.657 0.494", "H -2.946 -1.229 1.465", "H -1.253 -1.352 0.867", "H -4.234 -2.247 -1.062", "H -4.747 -0.818 -0.094", "H -4.394 -0.636 -1.850", "H -1.468 0.812 -0.189", "H -3.162 0.932 0.412", "H -2.811 1.118 -1.345", "H 3.422 1.080 1.633", "H 2.228 1.635 2.468", "H 0.491 1.311 1.210", "H 1.768 2.342 -0.360", "H 0.435 1.296 -1.925", "H 0.672 2.090 -3.257"]}, "run_times": ["search by a learned potential (OrbMol-v2) plus a model of solvation (46 atoms): 1,527 s on 32 vCPUs (AMD EPYC).", "convergence of saddles, with the descents to their ends, by B3LYP-D4 in C-PCM water, in PySCF, 4 runs (46 atoms): 2,500 to 5,101 s each on 16 vCPUs (AMD EPYC, Intel Xeon).", "relaxation of the lowest candidates by B3LYP-D4 in C-PCM water, in PySCF, 3 runs (46 atoms): 966 to 1,435 s each on 16 vCPUs (AMD EPYC, Intel Xeon).", "vibrations by B3LYP-D4 in C-PCM water, in PySCF, 10 runs (46 atoms): 1,270 to 2,725 s each on 32 vCPUs (AMD EPYC, Intel Xeon).", "def2-TZVPD single points in PySCF, in four functionals in SMD water, and in ωB97M-V also in C-PCM and a vacuum, 8 runs (46 atoms): 2,076 to 3,747 s each on 8 vCPUs (AMD EPYC, Intel Xeon).", "search by a learned potential (OrbMol-v2) plus a model of solvation, 3 runs (14 to 28 atoms): 129 to 2,044 s each on 16 vCPUs (AMD EPYC).", "relaxation of the lowest candidates by B3LYP-D4 in C-PCM water, in PySCF, 4 runs (3 to 18 atoms): 17 to 353 s each on 4 vCPUs (AMD EPYC, Intel Xeon).", "vibrations by B3LYP-D4 in C-PCM water, in PySCF, 2 runs (18 to 28 atoms): 185 to 659 s each on 16 vCPUs (AMD EPYC, Intel Xeon).", "relaxation of the lowest candidates by B3LYP-D4 in C-PCM water, in PySCF (28 atoms): 419 s on 8 vCPUs (AMD EPYC).", "search by a learned potential (OrbMol-v2) plus a model of solvation, 2 runs (3 to 7 atoms): 10 to 22 s each on 4 vCPUs (AMD EPYC).", "vibrations by B3LYP-D4 in C-PCM water, in PySCF, 3 runs (3 to 14 atoms): 7 to 254 s each on 4 vCPUs (AMD EPYC).", "def2-TZVPD single points in PySCF, in four functionals in SMD water, and in ωB97M-V also in C-PCM and a vacuum, 5 runs (3 to 28 atoms): 18 to 758 s each on 4 vCPUs (AMD EPYC)."]}